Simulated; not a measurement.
{"formula": "CeUVO6", "space_group": "P-31c", "property": "band gap", "method": {"name": "HSE06, without phonons or spin–orbit coupling", "program": "dft", "known_error": "In our tests on 44 magnetic insulators of 3d metals, HSE06 missed the measured gap, mostly an edge of absorption, by 0.7 eV on average, and was usually too wide."}, "notes": ["Spin–orbit coupling, which is left out, may narrow this gap, as it does those of UO₃'s forms by 0.4 to 1.0 eV (Wei et al., 2025).", "Without it, HSE06's gaps for four of those are 0.3 to 1.3 eV wider than the measured ones.", "HSE06 can hold up moments and open a false gap in a compound that is really a metal, as many with one d electron or a mixed valence are.", "HSE06 with spin–orbit coupling isn't set up here for magnets.", "The remaining notes are on the crystal's structure and ground state.", "The ground state's two gaps alone don't show whether spin–orbit coupling has inverted the bands.", "r²SCAN+U can choose the wrong magnetic order, or give one to a crystal that really has none."], "caution": "Some of these results are doubtful; see the notes after them.", "structure": {"cell": {"a": 5.404, "c": 10.215}, "sites": [["Ce", "2b", 0, 0, 0], ["U", "2c", "1/3", "2/3", 0.25], ["V", "2d", "2/3", "1/3", 0.25], ["O", "12i", 0.0094, 0.3628, 0.6428]], "relaxed_in": "r²SCAN+U (U = 1 eV on Ce, 1 eV on uranium and 1 eV on V)", "starting_structure": "a calculated one from the Alexandria database"}, "values": {"band_gap_eV": 2.02, "gap_type": "direct", "valence_top_at": "Γ", "conduction_bottom_at": "Γ", "least_direct_gap_eV": 2.02, "band_gap_with_spin_orbit_eV": null, "sizes_of_the_largest_moments_within_atomic_spheres_μB": {"V": 1.5, "Ce": 0.96}}, "ground_state": {"method": "r²SCAN+U", "program": "dft", "energy_above_hull_meV_per_atom": 147, "band_gap_eV": 0.11, "band_gap_with_spin_orbit_eV": 0.07, "magnetic_order": "ferromagnetic"}, "notes_on_the_results": {"notes": ["Both edges belong to the majority spin.", "HSE06's state is the lower of two that were found with the d or f orbitals filled differently, by 164 meV per atom."]}, "run_times": {"this_property": ["HSE06 single point, 2 runs (18 atoms, 32 k-points, spin-polarised): 61 s to 7.2 min each on 16 vCPUs.", "PBEsol+U single point, 8 runs (18 atoms, 12 k-points, spin-polarised): 17 s to 4.9 min each on 4 vCPUs (Intel Xeon), summing to 29 min.", "PBEsol+U search for the lowest filling of the orbitals (18 atoms, 12 k-points, spin-polarised, light settings): 2.5 min on 4 vCPUs (Intel Xeon).", "HSE06 single point with band energies (18 atoms, 32 k-points, bands at 10 k-points, spin-polarised): 5.3 min on 16 vCPUs (Intel Xeon).", "Together these used 5.7 vCPU-hours."]}}